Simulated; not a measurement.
{"formula": "Ba3Zn2Sb4", "space_group": "C2/m", "property": "magnetic ground state among collinear orders", "method": {"name": "r²SCAN+rVV10", "program": "dft", "known_error": "On metals with no moment on V to Ni or in an f shell in our tests, it told rightly whether a magnet has a net moment or is an antiferromagnet in 4 of 7, gave moments to 7 of 18 that have no magnetic order, and made weak magnets' moments several times too large. Its competing phases and elements may have used any of our builds. Put on one zero, their energies agreed within 0.13 meV per atom in nine of ten, but about one magnetic run in fifty ended in another state."}, "notes": ["The moments are spins alone, and a site's is that within a sphere whose radius is about 0.4 of its atom's shortest bond.", "A label such as Sb1 counts that element's sites, in the structure's order.", "The values with spin–orbit coupling rest on a further run, with no atom moved and the spins started along c. All the others leave it out."], "caution": "Some of these results are doubtful; see the notes after them.", "values": {"magnetic_order": "antiferromagnetic", "kind_of_order_is_decided_in_this_method": true, "net_moment_μB_per_formula_unit": 0.0, "site_moments_μB": {"Sb1": [0.03, -0.03], "Sb2": [0.17, -0.17]}, "with_spin_orbit": {"sizes_of_spin_moments_μB": {"Sb": {"from": 0.02, "to": 0.14}}}, "without_it_on_the_same_k_points": {"sizes_of_spin_moments_μB": {"Sb": {"from": 0.03, "to": 0.16}}}, "list_of_orders": [{"order": "weak moments", "energy_meV_per_magnetic_atom": -10.4}, {"order": "no moments", "energy_meV_per_magnetic_atom": 0}]}, "structure": {"cell": {"a": 13.456, "b": 4.691, "c": 9.933, "beta": 114.21}, "sites": [["Ba", "2a", 0, 0, 0], ["Ba", "4i", 0.3792, 0, 0.3139], ["Zn", "4i", 0.306, 0, 0.6519], ["Sb", "4i", 0.1082, 0, 0.3979], ["Sb", "4i", 0.2938, 0, 0.9209]], "relaxed_in": "r²SCAN+rVV10", "starting_structure": "a calculated one from the Alexandria database"}, "ground_state": {"method": "r²SCAN+rVV10", "program": "dft", "energy_above_hull_meV_per_atom": 97}, "notes_on_the_results": {"notes": ["By their coarse meshes of k-points, the list's energies can be several meV off.", "Another structure of this formula, one built by analogy with a form of Ba₃Cd₂Sb₄, in space group C2/m too but with its atoms arranged differently, lies 87 meV per atom below the crystal.", "Spins are parallel out to 4.69 Å, and opposed in all of the Sb2–Sb2 pairs at 5.11 Å and in all at 6.94 Å. Only some starts reach its moments, and DFT often gives such a metal moments that the real one lacks, so this one's may not be real.", "This is the lowest state found from seven collinear starts. The list's distances and energies, per magnetic atom, are from rougher runs with fewer k-points, on the structure relaxed from parallel spins. With the two compared states relaxed and with the full k-points, this state lies 8.0 meV per magnetic atom below the state without moments. The atoms that count as magnetic here are half of the Sb."]}}